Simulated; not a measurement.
{"formula": "C18H16N4Pt", "space_group": "C2/c", "property": "effective masses", "method": {"name": "r²SCAN+rVV10 without spin–orbit coupling or phonons, as the bare bands' conductivity masses, averaged over each edge's carriers at 300 K", "program": "The DFT code and BoltzTraP2 26.3.1"}, "notes": ["A carrier's mass is the harmonic mean over directions.", "The distance to the next band is the least at one k-point, among the states within 0.1 eV of the edge.", "Values are capped at 50 mₑ. A heavier mass is only rough, and the interpolation's noise can make it far too light.", "Coordinates of k are in the reciprocal axes of the conventional cell.", "The remaining notes are on the crystal's structure and ground state.", "In a crystal of molecules, the gap in r²SCAN+rVV10 was typically 35 to 45% narrower than by G₀W₀ in our tests."], "values": {"electron_mass_mₑ": 6.1, "electron_masses_by_direction_mₑ": {"at 22° from [101]": 3.5, "along [10−1]": 6.6, "along b": 20}, "electron_density_of_states_mass_mₑ": 6.6, "effective_density_of_conduction_states_at_300_K_per_cm3": 4.2e+20, "conduction_bottom_at": "near k = (0.38, 0.02, −0.55)", "distance_to_the_next_conduction_band_eV": 0.0, "hole_mass_mₑ": 3.8, "hole_masses_by_direction_mₑ": {"along c": 1.3, "along b": 32, "normal to the bc plane": "over 50"}, "hole_density_of_states_mass_mₑ": 6.6, "effective_density_of_valence_states_at_300_K_per_cm3": 4.3e+20, "valence_top_at": "zone-boundary point k = (1, 0, 0)", "distance_to_the_next_valence_band_eV": 0.18}, "structure": {"cell": {"a": 14.481, "b": 11.023, "c": 9.885, "beta": 107.29}, "sites": [["N", "8f", 0.0656, 0.1725, 0.3796], ["N", "8f", 0.168, 0.3439, 0.1085], ["H", "8f", 0.0184, 0.4662, 0.9127], ["H", "8f", 0.0648, 0.2422, 0.8663], ["H", "8f", 0.0956, 0.3381, 0.6011], ["H", "8f", 0.1108, 0.4665, 0.8233], ["H", "8f", 0.1718, 0.1258, 0.0679], ["H", "8f", 0.1782, 0.3594, 0.5049], ["H", "8f", 0.2164, 0.2875, 0.6744], ["H", "8f", 0.2197, 0.0762, 0.6839], ["Pt", "4e", 0, 0.333, 0.25], ["C", "8f", 0.0352, 0.1584, 0.8135], ["C", "8f", 0.0355, 0.064, 0.3179], ["C", "8f", 0.0367, 0.4889, 0.8173], ["C", "8f", 0.0714, 0.0473, 0.8827], ["C", "8f", 0.1056, 0.3372, 0.1599], ["C", "8f", 0.1291, 0.1765, 0.5085], ["C", "8f", 0.1412, 0.042, 0.0165], ["C", "8f", 0.1574, 0.297, 0.5764], ["C", "8f", 0.1681, 0.0688, 0.5794]], "relaxed_in": "r²SCAN+rVV10", "starting_structure": "a measured one from the Crystallography Open Database"}, "ground_state": {"method": "r²SCAN+rVV10", "program": "dft", "energy_above_hull_meV_per_atom": 189, "magnetic_order": "none"}, "notes_on_the_results": {"notes": ["Holes, whose edge lies at the zone-boundary point k = (1, 0, 0): 1.31 mₑ along c, 31.8 along b and 230 normal to the bc plane, with a harmonic mean of 3.76. Their density-of-states mass, with all bands and valleys, is 6.61 mₑ. At the edge's own wavevector, the next band lies 0.29 eV lower. Among the states within 0.1 eV of the edge, that vertical distance falls to about 0.18 eV.", "The remaining notes are on the crystal's structure and ground state.", "Its volume ends 7% smaller than in the measured structure from which it began. The calculation leaves out thermal and zero-point expansion."], "on_the_method": {"known_error": "We have no test on crystals of molecules or on bands as narrow as its electrons' and holes', whose masses depend strongly on the functional, and whose real carriers often hop as small polarons."}}, "run_times": {"this_property": ["r²SCAN+rVV10 single point with band energies, 6 runs (78 atoms, 12 k-points): from 5 s (bands at 2 k-points) to 1.8 min (bands at 320 k-points) on 16 vCPUs, summing to 6.6 min.", "BoltzTraP2, band interpolation and Boltzmann transport (78 atoms, 8 bands, 454 irreducible k-points): 5 s on 4 vCPUs (AMD EPYC).", "Together these used 1.8 vCPU-hours."]}}